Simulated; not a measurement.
{"formula": "Ce2PuS6", "space_group": "Immm", "property": "electric field gradients and quadrupole couplings", "method": {"name": "r²SCAN", "program": "dft", "known_error": "In our tests on 74 crystals, none a known magnet or with a U, 83 quadrupole couplings lay typically 10% from the measured ones, but small ones can be far off, and in four salts with nearly degenerate d orbitals Fe's Mössbauer splittings were mostly 1.6 to 3 times too large."}, "notes": ["The gradients are for atoms at rest. Vzz is the tensor's principal value of largest size. A coupling is the size of eQVzz/h, for the isotope's tabulated quadrupole moment Q (Stone, IAEA, INDC(NDS)-0833, 2021). A site's number counts its element's sites in the structure's order.", "Spin–orbit coupling is left out, which can move the gradients at and beside Ce and Pu. In our tests it moved some heavy elements' by next to nothing, and Bi's in Bi₂Se₃ by over half.", "The gradients are those of the magnetic state, whose order, uneven filling of the orbitals or slight distortion can give a site a gradient or an asymmetry that the structure's symmetry forbids. Where it makes a site's atoms differ, the largest is given. An NQR line leaves out the hyperfine field of that order, which would split it.", "The remaining notes are on the crystal's structure and ground state.", "r²SCAN leaves the 4f electron of trivalent Ce at the Fermi level, which can make an insulator a metal. A partly filled 4f shell has several states in r²SCAN, and a calculation can end in one that is up to 0.1 eV per atom above the lowest.", "A partly filled 5f shell has several states in r²SCAN, and a calculation can end in one that is up to 0.1 eV per atom above the lowest, with another gap and another ranking of the magnetic orders.", "r²SCAN puts the filled 5f levels of plutonium too high and the empty ones too low, so the real gap may be much wider than r²SCAN's.", "With spin–orbit coupling a gap in r²SCAN is usually too narrow, so it needn't be nearer the real one than the gap without.", "r²SCAN can choose the wrong magnetic order, or give one to a crystal that really has none."], "caution": "Some of these results are doubtful; see the notes after them.", "values": {"sites": {"Ce": {"Vzz_1e21_V_per_m2": null}, "Pu": {"Vzz_1e21_V_per_m2": null}, "S1": {"Vzz_1e21_V_per_m2": 0.92, "asymmetry": 0.27, "Vzz_axis": "along a", "isotope": "33S", "quadrupole_coupling_size_MHz": 1.55, "highest_NQR_line_MHz": 0.784}, "S2": {"Vzz_1e21_V_per_m2": -0.78, "asymmetry": 0.84, "isotope": "33S", "quadrupole_coupling_size_MHz": 1.31, "highest_NQR_line_MHz": 0.726}}}, "structure": {"cell": {"a": 4.631, "b": 6.582, "c": 13.717}, "sites": [["Ce", "4i", 0, 0, 0.3334], ["Pu", "2a", 0, 0, 0], ["S", "4h", 0, 0.2555, 0.5], ["S", "8l", 0, 0.2511, 0.1646]], "relaxed_in": "r²SCAN", "starting_structure": "a calculated one from the Alexandria database"}, "ground_state": {"method": "r²SCAN", "program": "dft", "energy_above_hull_meV_per_atom": 41, "magnetic_order": "antiferromagnetic"}, "notes_on_the_results": {"notes": ["In 10²¹ V/m², Vzz comes out as −1.21 (asymmetry 0.69) at Ce and +6.98 (asymmetry 0.85) at Pu. That isn't given as a value, since the f shell may be partly filled, and this calculation can't be relied on for which of its orbitals are filled.", "By Löwdin's projections, S1's p orbital along the axis of Vzz holds 1.49 electrons, and the two across it 1.51 each on average; S2's p orbital along the axis of Vzz holds 1.53 electrons, and the two across it 1.50 each on average. These counts move charge from anions to cations, so they compare only between sites with like neighbours, and to about 0.03 electron. In our tests an imbalance of under 0.2 electron followed the gradient poorly.", "Where the asymmetry is near 1, Vzz's sign and axis say little.", "The remaining notes are on the crystal's structure and ground state.", "The ground state's moments on plutonium are the spins alone, without the orbital moments that spin–orbit coupling brings. The real moments on plutonium, and their order, may be quite different, or they may vanish.", "Its Ce comes out tetravalent, with no moment, which is doubtful in a compound without N, O, F or Cl: in our tests Ce was trivalent in all 30 such compounds that had a gap and a measured structure, though most of their formulas ask for that. So the real crystal, if it exists, may have moments on Ce, and then a narrower gap or none, whatever the method's usual error."]}, "run_times": {"this_property": ["r²SCAN single point with electric field gradients (18 atoms, 128 k-points, spin-polarised): 2.7 min on 16 vCPUs (Intel Xeon).", "r²SCAN single point (18 atoms, 128 k-points, spin-polarised): 2.1 min on 16 vCPUs (Intel Xeon).", "Together these used 77 vCPU-minutes."]}}